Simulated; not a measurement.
{"formula": "Cu2ZnIn2S5", "space_group": "Cm", "property": "point defect", "of": {"defect": "In on Zn's site"}, "method": {"name": "r²SCAN supercell at one k-point, searched from several starting structures in PBEsol, corrected for its size, and set against HSE06's band edges", "program": "VASP 6.6.1, with our DFT code for the band edges and the permittivity, and pydefect 0.10.1 for the correction"}, "notes": ["Only the nearest neighbours are listed, so longer bonds may be left out.", "The remaining notes are on the crystal's structure and ground state.", "r²SCAN puts Cu's and Ag's filled d levels too high, so such a compound's gap is typically 0.6 to 1.1 eV too narrow, and can close."], "caution": "Some of these results are doubtful; see the notes after them.", "structure": {"cell": {"a": 20.263, "b": 3.91, "c": 5.477, "beta": 105.68}, "sites": [["Cu", "2a", 0, 0, 0], ["Cu", "2a", 0.1998, 0, 0.2017], ["Zn", "2a", 0.4062, 0, 0.4154], ["In", "2a", 0.5965, 0, 0.6031], ["In", "2a", 0.8025, 0, 0.8183], ["S", "2a", 0.1005, 0, 0.3269], ["S", "2a", 0.3004, 0, 0.5311], ["S", "2a", 0.4963, 0, 0.7749], ["S", "2a", 0.7001, 0, 0.98], ["S", "2a", 0.9073, 0, 0.1755]], "relaxed_in": "r²SCAN", "starting_structure": "a calculated one from the Materials Project"}, "values": {"host_band_gap_eV": 1.16, "stable_charges": [1, 0], "transition_levels": [{"charges": "+1/0", "above_valence_band_eV": 1.14, "below_conduction_band_eV": 0.02, "kind": "shallow donor"}], "formation_energy_with_fermi_level_at_valence_band_top_eV": {"+1": -0.49, "0": 0.65, "-1": 2.58}, "formation_energy_with_fermi_level_in_mid_gap_eV": 0.09, "growth_for_these_energies": {"favours_the_defect": "most", "chemical_potentials_from_elements_at_0_K_eV": {"In": -0.25, "Zn": -0.81}, "in_equilibrium_with": ["the phases into which the crystal would decompose, in its place", "solid ZnS from the Materials Project", "solid InS from the Materials Project"]}, "opposite_growth": {"chemical_potentials_from_elements_at_0_K_eV": {"In": -1.27, "Zn": -1.32}, "in_equilibrium_with": ["the phases into which the crystal would decompose, in its place", "solid ZnS from the Materials Project", "solid CuInS₂ from the Materials Project", "solid Cu₂InS₃ from Alexandria"], "adds_to_formation_energy_eV": 0.51}}, "ground_state": {"method": "r²SCAN", "program": "our DFT code", "energy_above_hull_meV_per_atom": 12, "magnetic_order": "none"}, "notes_on_the_results": {"notes": ["Charges from +1 to −1 were calculated, in a supercell of 50 atoms whose images lie 9.5 Å apart. There, at one mean-value k-point, away from Γ, VASP relaxed eleven defect structures with PBEsol, and then, with r²SCAN, the best at each charge that the defect held. A relaxation stops, often at its first step in the second functional, once it is predicted to gain under 4 meV more in the first or 8 meV in the second, and that gain is counted. One that runs out of steps may have up to 50 meV left. The size correction (after Kumagai and Oba) uses a static permittivity of 10.5 to 10.9 by axis, from our DFT code's perturbation theory with r²SCAN. That functional gives this crystal a direct gap of only 0.32 eV, so the permittivity is a rough one, from a coarse k-mesh that avoids the points of high symmetry.", "Aligned by the mean electrostatic potential, HSE06's valence-band top lies 0.69 eV below r²SCAN's, and its conduction-band bottom 0.13 eV above r²SCAN's, whose gap is 0.33 eV with the supercell's settings. Unless it is said below, a deep level stays put while those edges move, so its depth changes by that edge's shift.", "The level (+1/0) is shallow: no deeper state of its electron was found by a search that began in PBEsol, and a hydrogen-like model with a calculated band mass of 0.14 free-electron masses binds it by roughly 0.017 eV. No negative state was found to be stable in the gap (though the crossing (+1/−1) lies only 0.38 eV inside the conduction band).", "At a charge of +1, it has 4 S at 2.41 to 2.50 Å, where Zn had 4 S at 2.29 to 2.39 Å.", "At a charge of −1 it or the atoms near it can rearrange, but the best such structure that was found misses being stable by 0.78 eV where it comes nearest: it has 4 S at 2.60 to 2.64 Å and 2 In at 3.01 to 3.14 Å, where Zn had 4 S at 2.29 to 2.39 Å, and lies 0.6 Å off the site.", "These energies put the crystal 12 meV per atom above its competing phases of other formulas, which is within the functional's error, so it is taken as level with them, which narrows the chemical potentials' range or fixes them.", "With the Fermi level less than 0.49 eV above the valence-band top its energy is below zero, so it would form until it had pushed the Fermi level back."], "on_the_method": {"known_error": "This sort of defect wasn't checked systematically, but donors' levels deeper than 0.1 eV were 0.4 eV from measured ones on average, and anion vacancies' 0.6 eV; formation energies were 0.5 eV off for Schottky and Frenkel pairs, nearly all in halides, and a like calculation of neutral oxygen vacancies was 0.8 eV off."}}, "run_times": {"this_property": ["Our DFT code, r²SCAN single point (10 atoms, 48 k-points): 11 s on 4 vCPUs (Intel Xeon 6975P-C).", "Our DFT code, HSE06 single point (10 atoms, 100 k-points): 2.9 min on 16 vCPUs (AMD EPYC).", "Our DFT code, r²SCAN single point with band energies (10 atoms, 100 k-points, bands at 4 k-points): 15 s on 4 vCPUs (AMD EPYC).", "Our DFT code, r²SCAN DFPT permittivity and Born charges with their ground state (10 atoms, 48 k-points): 2.2 min on 16 vCPUs (AMD EPYC).", "Our DFT code, r²SCAN DFPT Γ-point phonons with their ground state (10 atoms, 48 k-points): 14 min on 16 vCPUs (AMD EPYC).", "pydefect, finite-size charge corrections, 17 runs: 2 to 3 s each on 4 vCPUs, summing to 39 s.", "Its runs, timed or not, include those on the perfect crystal, and any on an element, but not those behind its hull of competing phases."]}}